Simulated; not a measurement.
{"material": "AlN with Be on 25% of the cation sites and Ti on 25% of the cation sites, stress-free", "wanted": "its permittivity, stiffness and piezoelectric constants", "series": ["AlN with 12 X on cation sites and 12 Ti on cation sites, in a cell of 48 formula units, stress-free: the element X changes", "AlN with n Be on cation sites and n Ti on cation sites, in a cell of 48 formula units, stress-free: the number n changes", "AlN with 12 Be on cation sites and 12 X on cation sites, in a cell of 48 formula units, stress-free: the element X changes"], "method": "Plane-wave PAW DFT in our DFT code, at 0 K, in a neutral periodic cell of 48 formula units, Al24Be12Ti12N48, with a smooth cutoff centred at 570 eV (510 in HSE06). Structures were searched with the learned potential PET-MAD, and relaxed on the forces of r²SCAN+rVV10. The cations are in one fixed quasi-random arrangement. The cell's a and c are relaxed, and it keeps its hexagonal shape. Values in r²SCAN, PBEsol, LDA and HSE06 are each relaxed again in that functional, on its own lattice. Gaps are between the last filled and the first empty level on four k-points that include Γ, after a search for lower electronic states. Optical permittivities and Born charges are by perturbation theory, on k-points that our DFT code refines. The ions' harmonic response, the stiffness and the Berry phases are by finite differences on the k-point (¼, ¼, ¼), and in HSE06 on those four points.", "definitions": "Permittivities are relative and at fixed strain, stiffnesses are at fixed field, and piezoelectric constants are the proper ones. All are those of one domain, with no part from moving walls, hopping defects or a change of phase. Axis 3 is c, from a cation to the anion that it bonds along c, and the tensors are averaged about it. d33f = e33/C33 and e31f = e31 − e33·C13/C33 are a clamped film's, kt² = e33²/(e33² + ε₀·ε33·C33), and the sound speed is the longitudinal one at open circuit. The effective polar frequency is that at which one vibration with all the Born charges' strength would give the ions' part of the permittivity. The shifts are means along axis 3, for a field or a strain along it, and linearity is tested only there. Coordinations are Hoppe's effective ones.", "known_errors": ["Mean errors of r²SCAN+rVV10 against measurements at room temperature, with marks that were set beforehand: undoped wurtzites' stiffness, 5% on 15 values (mark 10%); undoped wurtzites' piezoelectric constants, 17% on 6 values (mark 20%); undoped wurtzites' static permittivity, 8% on 5 values (mark 15%); AlScN's stiffness, 5% on 14 values (mark 10%) and 8% on 6 changes with doping (mark 50%); AlScN's piezoelectric constants e, 10% on 11 values (mark 20%) and 22% on 2 changes with doping (mark 50%); AlScN's piezoelectric constants d, 13% on 7 values (mark 30%); d33 in wurtzite alloys other than AlScN, 57% on 4 values (mark 30%), which misses; their gain in d33, 37% on 6 changes with doping (mark 50%); AlN alloys' coupling, 36% on 7 values (mark 30%) and 65% on 2 changes with doping (mark 50%), which misses; AlN alloys' sound speed, 6% on 5 values (mark 7%) and 20% on 3 changes with doping (mark 50%); AlN alloys' static permittivity, 19% on 8 values (mark 20%); wurtzites' optical permittivity, 12% on 11 values (mark 10%) and 37% on 5 changes with doping (mark 50%), which misses.", "For AlN and its alloys alone, the sizes were off by these amounts: static permittivity −35 to +15% (9 values); constants e −13 to +24% (14 values); constants d −22 to +28% (9 values); coupling −4 to +94% (7 values); stiffness −16 to +14% (19 values); optical permittivity −6 to −3% (3 values).", "Most alloys' measured values are films' or resonators', and laboratories differ by up to about half, so that error may not all be the method's. Strained films, GaN's piezoelectric constants and hosts other than AlN, GaN and ZnO weren't checked against measurements.", "Against denser k-meshes, in three alloys, the semilocal permittivities, stiffnesses and e33 moved by 0.2% at most, and the shears' e by under 2%.", "In 8 polar cells VASP, along our DFT code's patterns of shifts, differed on average by 12.6% in the ions' part of ε33, 1.2% in e33 and 0.3% in C33.", "In 12 nitride alloys, the standard deviation between two or three quasi-random arrangements was 0 to 8% in e33, 1 to 12% in d33f and 0 to 5% in ε33."], "doubts": ["Some of these results are doubtful; see the notes after them."], "phases": {"wurtzite": {"static_permittivity_33": {"r²SCAN+rVV10": 31.01, "r²SCAN": 19.42, "PBEsol": 24.5, "LDA": 21.98, "HSE06": 19.02}, "static_permittivity_11": {"r²SCAN+rVV10": 11.39, "r²SCAN": 11.45, "PBEsol": 11.97, "LDA": 11.72, "HSE06": 11.26}, "optical_permittivity_33": {"r²SCAN+rVV10": 5.94, "r²SCAN": 5.87, "PBEsol": 6.61, "LDA": 6.59, "HSE06": 5.51}, "optical_permittivity_11": {"r²SCAN+rVV10": 5.55, "r²SCAN": 5.51, "PBEsol": 6.09, "LDA": 6.07, "HSE06": 5.23}, "e33_C_per_m2": {"r²SCAN+rVV10": 2.8, "r²SCAN": 2.29, "PBEsol": 3.34, "LDA": 3.58, "HSE06": 2.43}, "e31_C_per_m2": {"r²SCAN+rVV10": -0.39, "r²SCAN": -0.27, "PBEsol": -0.43, "LDA": -0.48, "HSE06": -0.24}, "e15_C_per_m2": {"r²SCAN+rVV10": 0.02, "r²SCAN": 0.05, "PBEsol": -0.04, "LDA": -0.06, "HSE06": 0.05}, "d33_pm_per_V": {"r²SCAN+rVV10": 21.1, "r²SCAN": 18.2, "PBEsol": 31.5, "LDA": 33.2, "HSE06": 20.5}, "d31_pm_per_V": {"r²SCAN+rVV10": -6.6, "r²SCAN": -5.2, "PBEsol": -9.8, "LDA": -10.5, "HSE06": -5.8}, "d15_pm_per_V": {"r²SCAN+rVV10": 0.1, "r²SCAN": 0.4, "PBEsol": -0.4, "LDA": -0.6, "HSE06": 0.5}, "d33f_pm_per_V": {"r²SCAN+rVV10": 13.26, "r²SCAN": 11.91, "PBEsol": 17.95, "LDA": 18.34, "HSE06": 13.17}, "e31f_C_per_m2": {"r²SCAN+rVV10": -2.07, "r²SCAN": -1.65, "PBEsol": -2.73, "LDA": -3.0, "HSE06": -1.78}, "thickness_coupling_kt2_percent": {"r²SCAN+rVV10": 11.9, "r²SCAN": 13.7, "PBEsol": 21.7, "LDA": 25.2, "HSE06": 15.9}, "C33_GPa": {"r²SCAN+rVV10": 211, "r²SCAN": 192, "PBEsol": 186, "LDA": 195, "HSE06": 184}, "C11_GPa": {"r²SCAN+rVV10": 321, "r²SCAN": 316, "PBEsol": 308, "LDA": 325, "HSE06": 318}, "C12_GPa": {"r²SCAN+rVV10": 144, "r²SCAN": 137, "PBEsol": 145, "LDA": 156, "HSE06": 140}, "C13_GPa": {"r²SCAN+rVV10": 126, "r²SCAN": 116, "PBEsol": 128, "LDA": 138, "HSE06": 117}, "C44_GPa": {"r²SCAN+rVV10": 114, "r²SCAN": 113, "PBEsol": 107, "LDA": 113, "HSE06": 115}, "sound_speed_along_c_km_per_s": {"r²SCAN+rVV10": 8.35, "r²SCAN": 8.08, "PBEsol": 8.31, "LDA": 8.59, "HSE06": 7.98}, "gap_eV": {"r²SCAN+rVV10": 2.03, "r²SCAN": 2.06, "PBEsol": 1.65, "LDA": 1.57, "HSE06": 3.05}, "lattice_constants_A": {"r²SCAN+rVV10": [3.121, 4.779], "r²SCAN": [3.123, 4.805], "PBEsol": [3.129, 4.744], "LDA": [3.107, 4.687], "HSE06": [3.119, 4.783]}, "what_explains_them_in_r²SCAN+rVV10": {"c_over_a": 1.531, "mean_u": 0.394, "least_and_most_buckling_of_a_column_A": [0.33, 0.7], "volume_per_cation_site_A3": 20.16, "density_g_per_cm3": 3.436, "by_element": {"Al": {"coordination": 4.0, "bond_A": 1.883, "bader_charge_e": 2.5, "born_charge_11_33_e": [2.71, 2.9], "shift_against_N_pm_per_MV_per_cm": 0.51, "shift_against_N_pm_per_percent_of_strain": 1.07}, "Be": {"coordination": 3.6, "bond_A": 1.78, "bader_charge_e": 1.73, "born_charge_11_33_e": [1.91, 1.92], "shift_against_N_pm_per_MV_per_cm": 1.15, "shift_against_N_pm_per_percent_of_strain": -1.13}, "Ti": {"coordination": 3.9, "bond_A": 1.921, "bader_charge_e": 2.04, "born_charge_11_33_e": [3.55, 4.14], "shift_against_N_pm_per_MV_per_cm": 1.16, "shift_against_N_pm_per_percent_of_strain": 1.32}, "N": {"coordination": 3.9, "bond_A": 1.87, "bader_charge_e": -2.19, "born_charge_11_33_e": [-2.72, -2.96]}}, "largest_shear_stress_that_the_held_shape_leaves_GPa": 0.7, "effective_polar_frequency_11_33_per_cm": [604, 314], "ions'_part_of_the_permittivity_33": {"linear": 25.07, "between fields of ±1 MV/cm": 23.65}, "with_the_ions_clamped": {"e33_C_per_m2": -0.63, "C33_GPa": 411}, "ions'_part_of_e33_C_per_m2": {"linear": 3.42, "between strains of ±0.5%": 1.93}}}}, "changes": {"from": "AlN, stress-free", "the wurtzite phase's static permittivity along c": {"r²SCAN+rVV10": 21.86, "r²SCAN": 10.25, "PBEsol": 14.71, "LDA": 12.45, "HSE06": 9.87, "methods_agree_on_the_sign": "yes"}, "the wurtzite phase's e33, in C/m²": {"r²SCAN+rVV10": 1.29, "r²SCAN": 0.83, "PBEsol": 1.75, "LDA": 1.94, "HSE06": 0.9, "methods_agree_on_the_sign": "yes"}, "the wurtzite phase's d33 with its plane clamped, in pm/V": {"r²SCAN+rVV10": 9.34, "r²SCAN": 8.1, "PBEsol": 13.47, "LDA": 13.91, "HSE06": 9.15, "methods_agree_on_the_sign": "yes"}, "the wurtzite phase's thickness coupling kt², in %": {"r²SCAN+rVV10": 5.1, "r²SCAN": 7.3, "PBEsol": 14.1, "LDA": 17.3, "HSE06": 8.8, "methods_agree_on_the_sign": "yes"}, "the wurtzite phase's C33, in GPa": {"r²SCAN+rVV10": -173, "r²SCAN": -192, "PBEsol": -168, "LDA": -176, "HSE06": -197, "methods_agree_on_the_sign": "yes"}}, "r²SCAN+rVV10_structure_of_the_wurtzite_phase": {"cell_A": [[9.364, 0.0, 0.0], [0.0, 10.813, 0.0], [0.0, 0.0, 9.557]], "fractional_positions": {"Al": "0.0076 0.0040 0.0103; 0.1658 0.2479 0.0119; 0.0050 0.0017 0.4971; 0.1695 0.2431 0.5008; 0.0101 0.1662 0.7505; 0.1790 0.4120 0.7512; 0.0043 0.6699 0.2480; 0.0035 0.4974 0.5045; 0.0014 0.6650 0.7485; 0.3218 0.1597 0.2521; 0.4901 0.4068 0.2442; 0.4923 0.2416 0.5212; 0.4872 0.9243 0.2458; 0.4843 0.9327 0.7540; 0.8378 0.2399 0.0010; 0.6677 0.9993 0.4981; 0.8368 0.2434 0.4991; 0.6686 0.1654 0.7561; 0.8316 0.4112 0.7517; 0.6588 0.4966 0.9914; 0.8434 0.9234 0.2458; 0.6638 0.4927 0.5090; 0.8353 0.7519 0.4972; 0.6696 0.6616 0.7574", "Be": "0.0193 0.1594 0.2634; 0.1712 0.4015 0.2571; 0.1695 0.9368 0.2553; 0.1774 0.9407 0.7590; 0.3270 0.0049 0.0099; 0.3152 0.0153 0.5193; 0.3204 0.1592 0.7565; 0.4972 0.4178 0.7602; 0.3319 0.4918 0.0045; 0.3331 0.6599 0.7522; 0.6653 0.9974 0.0060; 0.8340 0.7558 0.0050", "Ti": "0.0069 0.5004 0.9940; 0.1649 0.7625 0.9768; 0.1719 0.7619 0.5094; 0.4888 0.2459 0.9629; 0.5025 0.7596 0.9761; 0.3264 0.6617 0.2136; 0.3337 0.4973 0.4966; 0.5000 0.7539 0.5084; 0.6610 0.1624 0.2363; 0.8390 0.4112 0.2447; 0.6711 0.6682 0.2334; 0.8362 0.9171 0.7590", "N": "0.0100 0.0058 0.2044; 0.1597 0.2520 0.2059; 0.0011 0.1658 0.4441; 0.1647 0.4136 0.4436; 0.0059 0.9973 0.6976; 0.1741 0.2489 0.6964; 0.0027 0.1671 0.9449; 0.1761 0.4168 0.9475; 0.0071 0.5012 0.1956; 0.1609 0.7558 0.1848; 0.0020 0.6661 0.4469; 0.1738 0.9221 0.4430; 0.0016 0.4962 0.7028; 0.1759 0.7450 0.7094; 0.9874 0.6719 0.9454; 0.1732 0.9284 0.9380; 0.3231 0.9980 0.1894; 0.4904 0.2451 0.1827; 0.3354 0.1605 0.4480; 0.5035 0.4070 0.4433; 0.3231 0.0088 0.6926; 0.4994 0.2535 0.7204; 0.3219 0.1584 0.9448; 0.4873 0.4247 0.9455; 0.3229 0.4897 0.1990; 0.5030 0.7561 0.1865; 0.3352 0.6707 0.4312; 0.5035 0.9128 0.4451; 0.3401 0.5061 0.6924; 0.4967 0.7503 0.7144; 0.3331 0.6589 0.9652; 0.5008 0.9289 0.9505; 0.6654 0.9930 0.1936; 0.8393 0.2442 0.1988; 0.6631 0.1667 0.4435; 0.8340 0.4156 0.4468; 0.6630 0.0009 0.6942; 0.8354 0.2465 0.6963; 0.6723 0.1551 0.9552; 0.8304 0.4104 0.9531; 0.6608 0.4931 0.1928; 0.8394 0.7527 0.1934; 0.6693 0.6615 0.4415; 0.8352 0.9164 0.4452; 0.6635 0.4961 0.7042; 0.8325 0.7445 0.6923; 0.6795 0.6676 0.9566; 0.8337 0.9144 0.9550"}}, "notes_on_the_results": {"doubts": ["The wurtzite phase's ions don't respond linearly to strains of ±0.5% in r²SCAN+rVV10, so its linear values may hold only for much smaller ones.", "The methods disagree widely on the wurtzite phase's static permittivity along c: from 19.02 to 31.01."]}, "run_times": ["one phase's search with PET-MAD, and its r²SCAN+rVV10 relaxations in our DFT code, 2 runs (96 atoms): 227 to 388 s each on 8 vCPUs (AMD EPYC, Intel Xeon).", "r²SCAN+rVV10 relaxations and responses to fields and strains, for 1 phase, in our DFT code (96 atoms): 1,196 s on 16 vCPUs (Intel Xeon).", "the phases relaxed again in r²SCAN, in our DFT code, with steps from PET-MAD (96 atoms): 77 s on 8 vCPUs (AMD EPYC).", "r²SCAN relaxations and responses to fields and strains, for 1 phase, in our DFT code (96 atoms): 523 s on 16 vCPUs (AMD EPYC).", "the phases relaxed again in PBEsol, in our DFT code, with steps from PET-MAD (96 atoms): 47 s on 8 vCPUs (Intel Xeon).", "PBEsol relaxations and responses to fields and strains, for 1 phase, in our DFT code (96 atoms): 284 s on 16 vCPUs (AMD EPYC 9R45).", "the phases relaxed again in LDA, in our DFT code, with steps from PET-MAD (96 atoms): 101 s on 8 vCPUs (Intel Xeon).", "LDA relaxations and responses to fields and strains, for 1 phase, in our DFT code (96 atoms): 298 s on 16 vCPUs (AMD EPYC).", "HSE06 relaxations and responses to fields and strains, for 1 phase, in our DFT code (96 atoms): 4,560 s on 16 vCPUs (AMD EPYC)."]}